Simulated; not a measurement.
{"formula": "CsTl3In2Cl6", "space_group": "C2/m", "property": "relaxed structure and formation energy", "method": {"name": "r²SCAN+rVV10", "program": "our DFT code"}, "notes": ["A learned potential took the relaxation's first steps, and DFT finished it. No distortion of lower symmetry was looked for, except any that an order of spins or orbitals brings, so the crystal may be unstable against one.", "The values with spin–orbit coupling rest on a further run, with no atom moved. All the others leave it out. In our tests on six compounds, our DFT code and VASP differed by 0.01 eV per atom on average in the coupling's effect on the formation energy.", "The hull is built from a list of measured and predicted phases of these elements, in the same method. Most of those were relaxed by a learned potential and then loosely by DFT, which in a few left the potential's cell as it was.", "Without spin–orbit coupling, which lowers free atoms of Tl, Pb, Bi and Po, the cohesive energy is too high.", "A label such as Tl1 counts that element's sites, in the structure's order.", "The formation energy is relative to bcc Cs, hcp Tl, fcc In and Cl₂ molecules.", "Our list of phases has no other structure of this formula, so none was compared.", "Without spin–orbit coupling, the gap in r²SCAN+rVV10 of a halide of Tl or Pb is typically about 10% too narrow.", "With spin–orbit coupling a gap in r²SCAN+rVV10 is usually too narrow, so it needn't be nearer the real one than the gap without."], "caution": "Some of these results are doubtful; see the notes after them.", "structure": {"cell": {"a": 17.9, "b": 5.456, "c": 7.929, "beta": 115.43}, "sites": [["Cs", "2a", 0, 0, 0], ["Tl", "2c", 0, 0, 0.5], ["Tl", "4i", 0.3359, 0, 0.2777], ["In", "4i", 0.3226, 0, 0.7644], ["Cl", "4i", 0.1747, 0, 0.4242], ["Cl", "4i", 0.1669, 0, -0.0965], ["Cl", "4i", 0.4885, 0, 0.719]], "relaxed_in": "r²SCAN+rVV10", "before_relaxation": {"source": "a calculated one from the Alexandria database", "space_group": "C2/m", "cell": {"a": 20.309, "b": 4.654, "c": 9.332, "beta": 103.57}, "sites": [["Cs", "2a", 0, 0, 0], ["Tl", "2c", 0, 0, 0.5], ["Tl", "4i", 0.3324, 0, 0.17], ["In", "4i", 0.3309, 0, 0.6625], ["Cl", "4i", 0.171, 0, 0.5772], ["Cl", "4i", 0.1741, 0, 0.0832], ["Cl", "4i", 0.498, 0, 0.7332]]}}, "values": {"formation_energy_eV_per_atom": -1.311, "energy_above_hull_meV_per_atom": 51, "cohesive_energy_eV_per_atom": 3.06, "band_gap_eV": 2.65, "gap_is_direct": true, "least_direct_gap_eV": 2.65, "density_g_per_cm3": 5.64, "volume_Å3_per_atom": 29.14, "magnetic_order": "none", "formation_energy_with_spin_orbit_eV_per_atom": -1.265, "band_gap_with_spin_orbit_eV": 2.41, "least_direct_gap_with_spin_orbit_eV": 2.53, "dimensions_of_bonding": 3, "is_polar": false, "nearest_neighbours_Å": {"In–Cl": 2.86, "Tl–Cl": 3.07, "Cs–Cl": 3.39}, "neighbours": {"Cs": "8 Cl (2 at 3.39 and 6 at 3.47 Å) and 2 Tl at 3.96 Å [CsCl₈ cube]", "Tl1": "8 Cl (4 at 3.29, 2 at 3.31 and 2 at 3.43 Å), 4 Tl at 3.84 Å and 2 Cs at 3.96 Å [TlCl₈ cube]", "Tl2": "8 Cl at 3.07 to 3.67 Å [TlCl₈ cube]", "In": "5 Cl at 2.86 to 3.41 Å [2 more Cl at 3.74 Å]", "Cl1": "3 In (1 at 2.86 and 2 at 3.12 Å), 4 Tl (1 at 3.43, 1 at 3.54 and 2 at 3.67 Å) and 1 Cs at 3.47 Å", "Cl2": "4 Tl (2 at 3.07, 1 at 3.20 and 1 at 3.31 Å), 1 Cs at 3.39 Å and 1 In at 3.41 Å", "Cl3": "4 Tl (1 at 3.13, 2 at 3.29 and 1 at 3.39 Å), 1 In at 3.14 Å and 2 Cs at 3.47 Å"}, "shortest_distances_of_other_pairs_Å": {"Tl–In": 3.85, "Cs–In": 3.99}, "lowest_mixture_of_other_formulas": [{"formula": "TlCl", "space_group": "Pm-3m", "share_of_atoms": 0.5, "formation_energy_eV_per_atom": -1.214, "structure_is_from": "the Materials Project"}, {"formula": "Cs3In2Cl9", "space_group": "R-3c", "share_of_atoms": 0.389, "formation_energy_eV_per_atom": -1.942, "structure_is_from": "the Materials Project"}, {"formula": "In", "share_of_atoms": 0.111}], "energy_above_that_mixture_meV_per_atom": 51}, "notes_on_the_results": {"notes": ["The crystal's relaxation moved far from the starting structure.", "Through its 8 Cl, Tl1 shares faces with 4 Tl, edges with 2 Tl and 6 In, and corners with 4 Tl. Through its 8 Cl, Tl2 shares faces with 2 Tl and 3 In, edges with 7 Tl, and corners with 2 Tl and 4 In. Through its 5 Cl, In shares faces with 3 Tl, edges with 3 Tl and 2 In, and corners with 4 Tl and 2 In (In–Cl–In 122°). That count leaves out Cs.", "No moments survive from a start with parallel spins.", "The band gap is direct, at the zone-boundary point k = (1, 0, 0). Here k is in the reciprocal axes of the conventional cell."], "on_the_method": {"known_error": "On compounds with a large volume per atom in our tests, it missed measured formation enthalpies by 0.06 eV per atom and volumes by 1.7% on average. Its competing phases and elements may have used any of our builds. Put on one zero, their energies agreed within 0.13 meV per atom in nine of ten, but about one magnetic run in fifty ended in another state."}}, "run_times": {"relaxation_and_ground_state": ["The learned potential PET-MAD, first guess at the structure, which DFT may not use (12 atoms): 15 s on 4 vCPUs (AMD EPYC).", "Our DFT code, r²SCAN+rVV10 single point, 2 runs (12 atoms): 15 s (16 k-points) and 26 s (24 k-points, spin-polarised) on 4 vCPUs (Intel Xeon).", "Our DFT code, r²SCAN+rVV10 relaxation, 3 runs (12 atoms): from 6 s (120 k-points, 2 steps) to 31 s (24 k-points, 15 steps) on 16 vCPUs, summing to 44 s.", "Our DFT code, r²SCAN+rVV10 single point with band energies, 2 runs (12 atoms, 24 k-points): 8 s (bands at 66 k-points) and 9 s (bands at 52 k-points) on 16 vCPUs (Intel Xeon).", "Our DFT code, r²SCAN+rVV10 single point with band energies (12 atoms, 24 k-points, bands at 15 k-points): 19 s on 4 vCPUs (Intel Xeon).", "Our DFT code, r²SCAN+rVV10+SOC single point with band energies, 2 runs (12 atoms, 16 k-points): 10 s (bands at 9 k-points) and 14 s (with a search for the band edges over many further k-points) on 16 vCPUs (Intel Xeon).", "Together these used 28 vCPU-minutes."]}}